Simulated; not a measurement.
{"formula": "NiMn4O8", "space_group": "C2/m", "property": "phonon spectrum", "method": {"name": "harmonic phonons by finite displacements in r²SCAN+U", "program": "The DFT code for the forces and phonopy 4.13 for the interpolation, with our own scripts for the force constants and sums", "known_error": "In our tests of r²SCAN on magnetic insulators, mostly with a U, the highest optical frequency at Γ, without any longitudinal shift, was typically 1% from the measured one and at worst 35% (17 crystals), and the entropy, which lacks the spins' part, up to 22% too low (4)."}, "notes": ["The force constants are from frozen waves at 6 distinct wavevectors, on a superlattice that is at least 11 Å across.", "The LO–TO splitting is from Born charges and ε∞ found by perturbation theory with PBEsol+U, on the crystal as relaxed in PBEsol+U, with a U of 3.9 eV on Mn and 6.2 eV on Ni, so the longitudinal modes and the highest frequency are less sure than the rest.", "The optical frequencies at Γ are without the shift of the longitudinal modes.", "The sums over the modes are given whether or not the crystal survives to each temperature, and leave out anharmonicity, thermal expansion and the spins' part.", "The forces are those of its calculated ferrimagnetic order at 0 K.", "An instability between the calculated wavevectors could be missed, as could a weak one to a uniform strain.", "The Debye temperature is that of a Debye spectrum with the same mean frequency, and can lie far from the usual one, which rests on the sound waves.", "The dispersion's lines are in the reciprocal axes of the conventional cell, and run from Γ up to the wave that doubles the primitive cell. A point with * is interpolated, which is least sure for the lowest branches, and can make a real mode imaginary. At ζ = 0 the longitudinal modes have their shift for that direction.", "Wavevectors q are in the reciprocal axes of the conventional cell.", "The remaining notes are on the crystal's structure and ground state.", "In our tests on oxides, the gap in r²SCAN with a U missed measured ones by 0.5 eV on average, and was about as often too wide as too narrow.", "r²SCAN+U can choose the wrong magnetic order, or give one to a crystal that really has none."], "caution": "The crystal's structure or ground state is in some doubt; see the notes after the results.", "values": {"has_imaginary_modes": false, "highest_frequency_cm-1": 688, "optical_frequencies_at_gamma_cm-1": [125, 136, 182, 183, 235, 252, 260, 276, 288, 315, 351, 361, 372, 394, 413, 420, 425, 434, 452, 464, 474, 483, 484, 494, 549, 551, 555, 560, 579, 582, 584, 605, 612, 616, 620, 646], "highest_longitudinal_frequency_at_gamma_cm-1": 677, "frequencies_at_zone_boundary_cm-1": {"q = (1, 0, 1/2)": [59, 70, 113, 120, 166, 169, 194, 216, 225, 253, 277, 284, 313, 338, 364, 395, 397, 413, 417, 424, 448, 456, 457, 472, 485, 491, 496, 552, 554, 557, 567, 577, 584, 589, 604, 608, 615, 640, 670], "q = (0, 0, 1/2)": [73, 106, 116, 143, 153, 153, 208, 216, 222, 253, 262, 297, 308, 369, 371, 378, 390, 410, 423, 437, 447, 449, 469, 478, 481, 483, 515, 539, 541, 560, 564, 571, 579, 597, 605, 612, 632, 669, 685], "q = (1, 0, 0)": [74, 136, 151, 164, 173, 174, 179, 203, 207, 227, 251, 298, 308, 350, 377, 391, 400, 412, 416, 443, 445, 458, 466, 474, 483, 490, 505, 539, 543, 563, 568, 569, 583, 587, 603, 614, 644, 653, 670], "q = (1/2, 1/2, 1/2)": [92, 118, 142, 150, 169, 177, 186, 203, 244, 254, 277, 283, 314, 335, 342, 371, 374, 410, 430, 431, 440, 486, 490, 493, 512, 520, 531, 536, 547, 548, 558, 564, 574, 590, 604, 624, 643, 650, 668], "q = (1/2, 1/2, 0)": [96, 118, 132, 146, 157, 183, 203, 211, 248, 250, 280, 282, 307, 333, 345, 356, 383, 420, 424, 428, 447, 486, 491, 500, 518, 520, 521, 529, 539, 551, 554, 573, 573, 590, 593, 628, 629, 660, 687]}, "dispersion_cm-1": {"(ζ, 0, 0)": {"ζ = 0": [0, 0, 0, 125, 142, 182, 183, 235, 252, 260, 276, 292, 328, 351, 361, 372, 394, 420, 425, 429, 434, 452, 474, 478, 484, 494, 496, 551, 555, 560, 579, 580, 584, 591, 610, 612, 616, 646, 648], "ζ = 1/2*": [68, 90, 113, 131, 146, 177, 192, 210, 239, 255, 266, 288, 315, 351, 363, 391, 392, 417, 418, 425, 453, 458, 465, 472, 489, 491, 505, 549, 550, 563, 563, 580, 582, 592, 602, 613, 626, 644, 671], "ζ = 1": [74, 136, 151, 164, 173, 174, 179, 203, 207, 227, 251, 298, 308, 350, 377, 391, 400, 412, 416, 443, 445, 458, 466, 474, 483, 490, 505, 539, 543, 563, 568, 569, 583, 587, 603, 614, 644, 653, 670]}, "(0, ζ, 0)": {"ζ = 0": [0, 0, 0, 125, 136, 183, 185, 235, 252, 260, 276, 288, 315, 351, 361, 372, 394, 413, 420, 434, 452, 459, 464, 483, 484, 494, 518, 549, 551, 560, 579, 582, 584, 605, 612, 616, 620, 646, 677], "ζ = 1/2*": [89, 118, 135, 149, 160, 171, 204, 221, 227, 263, 271, 296, 309, 323, 341, 370, 379, 420, 425, 428, 443, 488, 488, 499, 516, 521, 522, 531, 536, 550, 554, 570, 577, 584, 605, 629, 635, 650, 688], "ζ = 1": [74, 136, 151, 164, 173, 174, 179, 203, 207, 227, 251, 298, 308, 350, 377, 391, 400, 412, 416, 443, 445, 458, 466, 474, 483, 490, 505, 539, 543, 563, 568, 569, 583, 587, 603, 614, 644, 653, 670]}, "(0, 0, ζ)": {"ζ = 0": [0, 0, 0, 125, 144, 182, 183, 235, 252, 260, 276, 298, 315, 351, 361, 372, 394, 420, 423, 425, 434, 452, 474, 479, 484, 490, 494, 551, 555, 560, 576, 579, 584, 598, 612, 616, 619, 646, 673], "ζ = 1/4*": [40, 70, 95, 132, 140, 178, 183, 219, 255, 258, 273, 288, 312, 363, 364, 376, 390, 415, 424, 427, 441, 461, 462, 472, 484, 488, 508, 547, 549, 566, 566, 570, 582, 595, 609, 614, 628, 659, 678], "ζ = 1/2": [73, 106, 116, 143, 153, 153, 208, 216, 222, 253, 262, 297, 308, 369, 371, 378, 390, 410, 423, 437, 447, 449, 469, 478, 481, 483, 515, 539, 541, 560, 564, 571, 579, 597, 605, 612, 632, 669, 685]}}, "density_of_states": {"bin_width_cm-1": 40, "percent_of_modes": [0, 1, 4, 6, 6, 6, 5, 5, 3, 8, 7, 7, 9, 10, 11, 7, 5, 0]}, "mean_frequency_cm-1": 405, "mean_frequency_by_element_cm-1": {"Ni": 212, "Mn": 309, "O": 477}, "debye_temperature_of_the_mean_frequency_K": 777, "widest_gap_cm-1": 0, "zero_point_energy_meV_per_atom": 75.3, "vibrational_free_energy_meV_per_atom": {"50 K": 75, "100 K": 74, "200 K": 68, "298 K": 56, "600 K": -17, "1000 K": -168}, "vibrational_entropy_J_per_K_mol_atoms": {"50 K": 0.7, "100 K": 2.9, "200 K": 9.2, "298 K": 15.4, "600 K": 30.0, "1000 K": 42.0}, "isochoric_heat_capacity_J_per_K_mol_atoms": {"50 K": 1.7, "100 K": 5.4, "200 K": 13.2, "298 K": 18.0, "600 K": 22.8, "1000 K": 24.1}, "isochoric_specific_heat_at_298_K_J_per_g_K": 0.574, "mean_on_site_force_constant_N_per_m": {"Ni": 184, "Mn": 400, "O": 232}, "rms_displacement_along_one_axis_at_298_K_Å": {"Ni": 0.073, "Mn": 0.068, "O": 0.073}, "rms_displacement_along_one_axis_at_0_K_Å": {"Ni": 0.04, "Mn": 0.038, "O": 0.051}, "rms_displacement_by_axis_at_298_K_Å": {"Ni": {"a": 0.066, "b": 0.073, "c": 0.074}, "Mn": {"a": 0.086, "b": 0.053, "c": 0.068}, "O": {"a": 0.08, "b": 0.066, "c": 0.075}}}, "structure": {"cell": {"a": 9.719, "b": 5.674, "c": 6.759, "beta": 128.57}, "sites": [["Ni", "2a", 0, 0, 0], ["Mn", "4h", 0, 0.2521, 0.5], ["Mn", "4i", 0.2714, 0, 0.0047], ["O", "4i", 0.0196, 0, 0.7073], ["O", "4i", 0.4997, 0, 0.6912], ["O", "8j", 0.2074, 0.2308, 0.1422]], "relaxed_in": "r²SCAN+U (U = 2.4 eV on Ni and 1.7 eV on Mn)", "starting_structure": "a calculated one from the Alexandria database"}, "ground_state": {"method": "r²SCAN+U", "program": "dft", "energy_above_hull_meV_per_atom": 61, "magnetic_order": "ferrimagnetic"}, "notes_on_the_results": {"notes": ["The zone's boundary is listed only where a wave doubles the cell. The softest mode there has 69% of its kinetic energy on Mn and 31% on O.", "The spectrum has no gap wider than 6 cm⁻¹.", "The remaining notes are on the crystal's structure and ground state.", "Learned potentials relaxed some other structures of this formula and put them higher, and DFT didn't calculate them, so one may still be lower."]}, "run_times": {"this_property": ["r²SCAN+U single point, 106 runs (spin-polarised): from 13 s (13 atoms, 192 k-points) to 85 s (26 atoms, 96 k-points) on 16 vCPUs, summing to 81 min.", "PBEsol+U single point, 4 runs (13 atoms, spin-polarised): from 8 s (45 k-points, light settings) to 14 s (4×4×4 k-mesh) on 4 vCPUs (AMD EPYC), summing to 46 s.", "PBEsol+U single point (13 atoms, 294 k-points, spin-polarised): 11 s on 16 vCPUs (AMD EPYC).", "PBEsol+U search for the lowest filling of the orbitals, 2 runs (13 atoms, 18 k-points, spin-polarised, light settings): 7 to 13 s each on 4 vCPUs (AMD EPYC).", "PBEsol+U relaxation (13 atoms, 4×4×4 k-mesh, spin-polarised, 6 steps): 13 s on 16 vCPUs (AMD EPYC).", "PBEsol+U single point with band energies, 3 runs (13 atoms, 294 k-points, spin-polarised): from 11 s (bands at 15 k-points) to 16 s (bands at 109 k-points) on 16 vCPUs (AMD EPYC), summing to 40 s.", "PBEsol+U DFPT permittivity and Born charges with their ground state (13 atoms, 160 k-points, further k-points of its own for the field's response, spin-polarised): 50 s on 16 vCPUs (AMD EPYC).", "phonopy, phonon spectrum and thermal properties from given force constants (13 atoms): 8 s on 4 vCPUs (AMD EPYC).", "phonopy, phonon density of states from given force constants (13 atoms): 4 s on 4 vCPUs (AMD EPYC).", "phonopy, phonon dispersion from given force constants (13 atoms): 2 s on 4 vCPUs (AMD EPYC).", "Together these used 22 vCPU-hours."]}}